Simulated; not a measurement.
{"formula": "SrCo2Al5", "space_group": "Immm", "property": "magnetic moments under pressure", "method": {"name": "r²SCAN, from cells of slightly less and more volume with the shape and atoms relaxed, at 0 K", "program": "dft", "known_error": "In our tests of r²SCAN on three strongly magnetic metals, the net moment's fall with pressure was within 12% of the measured one in two of them, but three times too small in YFe₂, and in 29 crystals whose d ln m/d ln V was 1 or more, another meta-GGA found no magnetic order in half, and typically differed by a factor of two in the rest."}, "notes": ["The remaining notes are on the crystal's structure and ground state.", "r²SCAN puts the magnetic metals Cr, Fe and Co too low in energy beside many of their compounds, so one that has been made can seem unstable, most of all where that element is among its competing phases."], "caution": "The crystal's structure or ground state is in some doubt; see the notes after the results.", "structure": {"cell": {"a": 4.004, "b": 7.041, "c": 9.925}, "sites": [["Sr", "2a", 0, 0, 0], ["Co", "4j", 0.5, 0, 0.2729], ["Al", "2d", 0.5, 0, 0.5], ["Al", "8l", 0, 0.188, 0.3306]], "relaxed_in": "r²SCAN", "starting_structure": "a calculated one from the Alexandria database"}, "values": {"log_moment_slope_with_log_volume": null, "hydrostatic_bulk_modulus_GPa": null}, "ground_state": {"method": "r²SCAN", "program": "dft", "energy_above_hull_meV_per_atom": 99, "magnetic_order": "antiferromagnetic", "kind_of_order_is_decided_in_this_method": false}, "notes_on_the_results": {"notes": ["The moments end in another state, even with no strain, so the numbers that follow may be far off, and don't count as results. With 2% less and more volume (steps of 0.02 in ln V), and the shape and atoms relaxed, in the same magnetic order, the pressure changes by +1.41 and −1.02 GPa, which is a bulk modulus of 60.8 GPa. Each 1% of volume changes a by 0.44%, b by 0.12% and c by 0.44%. The moments are too weak for a slope, at 0.000 μB per atom. From the squeezed cell to the stretched one, the integral of the spin density's size is 0.000, 0.000 and 0.201 μB per atom.", "The remaining notes are on the crystal's structure and ground state.", "The magnetic order is undecided, since the lowest states are too close to rank with confidence. Only some starts reach its moments, and DFT often gives such a metal moments that the real one lacks, so this one's may not be real."]}, "run_times": {"this_property": ["r²SCAN relaxation in a fixed cell, 11 runs (16 atoms, 336 k-points, spin-polarised): from 38 s (4 steps) to 2.0 min (5 steps) on 16 vCPUs (Intel Xeon), summing to 12 min."]}}